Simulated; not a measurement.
{"material": "P4/mbm Hf₃Si₂(100) on Pmn2₁ WTe₂(001)", "family": "joints between two conductors", "design": {"substrate": "WTe2", "film": "Hf3Si2", "fit": 1}, "method": "One abrupt interface between two stoichiometric slabs in vacuum, at 0 K, with the film strained to the substrate. Indices are on the axes of each space group's standard setting. Each crystal was relaxed beforehand in r²SCAN+rVV10 in VASP. The learned potential PET-MAD ranked its faces and endings, and with D3 chose the arrangement, and but for magnetic metals and some other magnets set the film's thinning and inner displacements and each slab's far face, which DFT holds as they are. r²SCAN+rVV10 in our DFT code (PAW, 480 eV, dipole correction) relaxed up to 6 Å on each side of the interface, and the same atoms of each slab alone, for up to three pairs of endings. The values are those of the pair with the highest work of separation less the cost of its two cuts, which is the potential's less what the bare slabs gain in DFT.", "check_against_measurements": {"summary": "The works were compared with published values for 30 pairs. The 6 pairs of solid elements, whose values rest on estimated surface energies, were 0.27 J/m² off (root mean square), but the 24 of a metal on a carbide, nitride or boride, mostly measured as liquid drops and then raised by 28% (the median by which the solid metals' calculated surface energies exceed their liquids' measured surface tensions), were 1.3 J/m² too high on average, and their differences hardly beat predicting none (1.15 against 1.26 J/m²). The work functions of 41 faces, nearly all of elements, were 0.31 eV off, and 0.11 eV too low on average. Works between other compounds, and the distance, are unchecked. About a fifth of the library was added after this comparison: most of its magnets, ordered alloys and semimetals, every crystal of over 24 atoms, and those with Pr, Nd or a noble gas.", "properties": {"work of separation": {"bar": "missed, with an error in a change of 1.18 J/m², against a bar of 0.45 and 1.44 for predicting no change", "least_change_taken_as_resolved": "1.45 J/m²"}, "contact potential": {"bar": "missed, with an error in a change of 0.41 eV, against a bar of 0.30 and 0.82 for predicting no change", "least_change_taken_as_resolved": "0.45 eV"}}}, "warnings": ["Nothing tests how far the two crystals would react in time, or whether this interface could be grown. Other faces, endings or oxygen contents can give very different values."], "caution": "Some of these results are doubtful; see the notes after them.", "substrate": {"formula": "WTe2", "space_group": "Pmn2_1", "lattice_lengths_A": [3.497, 6.279, 14.387], "face": "(001)", "cells_in_the_ending": 1, "outer_planes_before_relaxing": "Te, Te at 0.6 Å, W₂ at 2.1 Å", "on_the_relaxed_bare_face": "each element's outermost atom lies at a depth of 0.0 Å for Te and 2.0 Å for W", "bare_work_function_eV": 4.65}, "film": {"formula": "Hf3Si2", "space_group": "P4/mbm", "lattice_lengths_A": [6.986, 6.986, 3.644], "face": "(100)", "cells_in_the_ending": 1, "outer_planes_before_relaxing": "Hf, Si at 0.9 Å, Hf at 1.2 Å, Hf at 2.3 Å", "on_the_relaxed_bare_face": "each element's outermost atom lies at a depth of 0.0 Å for Hf and 0.8 Å for Si", "note": "The lattice lengths are the unstrained crystal's, and the bare levels the strained film's.", "bare_work_function_eV": 3.38}, "fit": "5 cells of Hf₃Si₂(100) on 6 of WTe₂(001), with [010] along [100], in 131.7 Å² and 172 atoms; the film is strained by +3.4% and +0.1% in the plane and −0.9% along its normal", "values": {"work_of_separation_J_per_m2": 1.32, "shortest_distance_across_A": 2.79, "contact_potential_eV": -1.27}, "standard_errors": {}, "definitions": {"work_of_separation_J_per_m2": "The energy to part the interface into two relaxed slabs, with the film still strained.", "shortest_distance_across_A": "The shortest distance between an atom of the substrate and one of the film.", "contact_potential_eV": "The film's work function less the substrate's, on the bare faces that join."}, "search": ["the learned potential PET-MAD, with D3's dispersion, relaxed 30 placings of 3 pairs of endings, and has a work of separation of 1.56 J/m² for this one", "WTe₂ ends, before relaxing and in one cell of its face, in Te, Te at 0.6 Å, W₂ at 2.1 Å", "Hf₃Si₂ ends, before relaxing and in one cell of its face, in Hf, Si at 0.9 Å, Hf at 1.2 Å, Hf at 2.3 Å"], "other_endings": ["in the same DFT with Hf₃Si₂ ending in Hf, Si at 0.3 Å, Hf at 1.2 Å, Si at 2.1 Å, which ranks 0.28 J/m² behind: contact potential −0.70 eV and work of separation 1.16 J/m², with a bare work function of 3.95 eV for Hf₃Si₂ and Si–Te nearest across (its joined cell's furthest atom, of Te, moved 0.41 Å)", "in the same DFT with Hf₃Si₂ ending in Si, Hf at 0.3 Å, Hf at 1.4 Å, Si at 1.8 Å, which ranks 0.66 J/m² behind: contact potential −0.46 eV and work of separation 0.67 J/m², with a bare work function of 4.19 eV for Hf₃Si₂ and Hf–Te nearest across (its joined cell's furthest atom, of Hf, moved 0.29 Å)"], "bonding": "shortest distance across 2.79 Å (Hf–Te, the film's atom first); contacts within 1.17 times their covalent radii and 0.7 Å of both atoms' shortest: Hf–Te 14.4 per nm² at 2.79–3.49 Å", "structure": {"cell_A": [[6.993, 0.0, 0.0], [0.0, 18.838, 0.0], [0.0, 0.0, 40.32]], "symbols": "Te Te W W Te Te Te Te W W Te Te Te Te W W Te Te Te Te W W Te Te Te Te W W Te Te Te Te W W Te Te Te Te W W Te Te Te Te W W Te Te Te Te W W Te Te Te Te W W Te Te Te Te W W Te Te Te Te W W Te Te Si Hf Hf Si Hf Si Hf Hf Si Hf Si Hf Hf Si Hf Si Hf Hf Si Hf Si Hf Hf Si Hf Si Hf Hf Si Hf Si Hf Hf Si Hf Si Hf Hf Si Hf Si Hf Hf Si Hf Si Hf Hf Si Hf Si Hf Hf Si Hf Si Hf Hf Si Hf Si Hf Hf Si Hf Si Hf Hf Si Hf Si Hf Hf Si Hf Si Hf Hf Si Hf Si Hf Hf Si Hf Si Hf Hf Si Hf Si Hf Hf Si Hf Si Hf Hf Si Hf", "substrate_atoms": 72, "positions_from_the_learned_potential_A": [[1.76, 1.88, 7.16], [0.0, 4.99, 7.76], [0.01, 2.51, 9.13], [1.75, 0.27, 9.34], [1.74, 4.06, 10.7], [0.0, 0.9, 11.32], [0.01, 4.27, 14.44], [1.71, 1.12, 14.8], [1.61, 3.49, 16.46], [0.17, 5.78, 16.7], [0.05, 1.72, 17.86], [1.74, 4.97, 18.88], [1.76, 8.16, 7.16], [0.0, 11.27, 7.76], [0.01, 8.79, 9.13], [1.75, 6.55, 9.34], [1.74, 10.34, 10.7], [0.0, 7.17, 11.32], [6.94, 10.2, 14.64], [1.79, 7.3, 15.05], [1.95, 9.75, 16.51], [0.25, 12.07, 16.49], [6.95, 8.4, 17.92], [1.78, 11.65, 18.78], [1.76, 14.44, 7.16], [0.0, 17.55, 7.76], [0.01, 15.06, 9.13], [1.75, 12.83, 9.34], [1.74, 16.62, 10.7], [0.0, 13.45, 11.32], [0.01, 16.59, 14.29], [1.78, 13.51, 14.73], [1.98, 16.05, 16.12], [0.33, 18.23, 16.4], [0.05, 14.67, 17.48], [1.97, 17.51, 18.63], [5.25, 1.88, 7.16], [3.5, 4.99, 7.76], [3.5, 2.51, 9.13], [5.24, 0.27, 9.34], [5.24, 4.06, 10.7], [3.5, 0.9, 11.32], [3.53, 4.1, 14.62], [5.35, 0.96, 15.02], [5.45, 3.45, 16.45], [3.25, 5.74, 16.74], [3.48, 1.95, 17.85], [5.21, 5.11, 18.55], [5.25, 8.16, 7.16], [3.5, 11.27, 7.76], [3.5, 8.79, 9.13], [5.24, 6.55, 9.34], [5.24, 10.34, 10.7], [3.5, 7.17, 11.32], [3.46, 10.36, 14.38], [5.14, 7.2, 15.27], [4.94, 9.75, 16.53], [3.29, 12.06, 16.49], [3.38, 8.23, 18.28], [5.27, 11.74, 18.37], [5.25, 14.44, 7.16], [3.5, 17.55, 7.76], [3.5, 15.06, 9.13], [5.24, 12.83, 9.34], [5.24, 16.62, 10.7], [3.5, 13.45, 11.32], [3.52, 16.85, 14.09], [5.22, 13.39, 14.95], [5.04, 15.99, 16.1], [3.31, 18.39, 16.37], [3.49, 14.54, 17.79], [5.25, 17.64, 18.09], [2.68, 10.47, 33.16], [4.52, 12.35, 32.76], [1.2, 12.35, 31.86], [6.08, 10.47, 31.57], [3.44, 10.47, 30.6], [0.81, 10.47, 29.81], [5.74, 12.35, 29.46], [2.21, 12.35, 28.39], [4.31, 10.48, 28.05], [6.94, 10.47, 27.19], [2.58, 10.47, 26.33], [4.66, 12.35, 25.99], [1.17, 12.35, 24.91], [6.08, 10.45, 24.61], [3.43, 10.44, 23.78], [0.83, 10.41, 22.84], [5.73, 12.29, 22.58], [2.26, 12.29, 21.58], [4.27, 10.41, 21.25], [6.8, 10.18, 20.28], [2.68, 14.24, 33.16], [4.52, 16.12, 32.76], [1.2, 16.12, 31.86], [6.08, 14.24, 31.57], [3.44, 14.24, 30.6], [0.81, 14.24, 29.81], [5.74, 16.12, 29.46], [2.21, 16.12, 28.39], [4.31, 14.24, 28.05], [6.94, 14.23, 27.19], [2.58, 14.23, 26.33], [4.66, 16.12, 25.99], [1.16, 16.12, 24.87], [6.08, 14.25, 24.56], [3.43, 14.27, 23.72], [0.83, 14.23, 22.75], [5.76, 16.11, 22.43], [2.25, 16.13, 21.41], [4.31, 14.18, 21.14], [6.81, 13.81, 20.2], [2.68, 18.0, 33.16], [4.52, 1.05, 32.76], [1.2, 1.05, 31.86], [6.08, 18.0, 31.57], [3.44, 18.01, 30.6], [0.81, 18.0, 29.81], [5.74, 1.05, 29.46], [2.21, 1.05, 28.39], [4.31, 18.01, 28.05], [6.94, 18.0, 27.19], [2.58, 18.0, 26.33], [4.66, 1.05, 25.99], [1.16, 1.03, 24.92], [6.08, 17.99, 24.55], [3.42, 17.98, 23.74], [0.83, 18.03, 22.75], [5.7, 1.11, 22.56], [2.3, 1.12, 21.5], [4.28, 18.04, 21.22], [6.84, 18.51, 20.21], [2.68, 2.93, 33.16], [4.52, 4.82, 32.76], [1.2, 4.82, 31.86], [6.08, 2.93, 31.57], [3.44, 2.93, 30.6], [0.81, 2.93, 29.81], [5.74, 4.82, 29.46], [2.21, 4.82, 28.39], [4.31, 2.94, 28.05], [6.94, 2.93, 27.19], [2.58, 2.93, 26.33], [4.66, 4.81, 25.99], [1.17, 4.82, 24.96], [6.09, 2.93, 24.63], [3.44, 2.92, 23.78], [0.83, 2.94, 22.88], [5.75, 4.83, 22.64], [2.26, 4.84, 21.67], [4.28, 3.03, 21.24], [6.81, 3.07, 20.32], [2.68, 6.7, 33.16], [4.52, 8.59, 32.76], [1.2, 8.59, 31.86], [6.08, 6.7, 31.57], [3.44, 6.7, 30.6], [0.81, 6.7, 29.81], [5.74, 8.59, 29.46], [2.21, 8.59, 28.39], [4.31, 6.71, 28.05], [6.94, 6.7, 27.19], [2.58, 6.7, 26.33], [4.66, 8.58, 25.99], [1.16, 8.58, 24.96], [6.09, 6.7, 24.63], [3.44, 6.72, 23.8], [0.83, 6.72, 22.89], [5.72, 8.55, 22.59], [2.29, 8.52, 21.51], [4.31, 6.66, 21.27], [6.85, 6.73, 20.3]], "relaxed_positions_A": [[1.76, 1.88, 7.16], [0.0, 4.99, 7.76], [0.01, 2.51, 9.13], [1.75, 0.27, 9.34], [1.74, 4.06, 10.7], [0.0, 0.9, 11.32], [0.0, 4.24, 14.55], [1.75, 1.15, 14.86], [1.75, 3.53, 16.5], [0.2, 5.8, 16.74], [0.02, 1.8, 17.83], [1.8, 5.0, 18.87], [1.76, 8.16, 7.16], [0.0, 11.27, 7.76], [0.01, 8.79, 9.13], [1.75, 6.55, 9.34], [1.74, 10.34, 10.7], [0.0, 7.17, 11.32], [6.95, 10.28, 14.49], [1.76, 7.34, 15.07], [1.8, 9.85, 16.48], [0.21, 12.08, 16.45], [6.98, 8.39, 17.98], [1.8, 11.71, 18.72], [1.76, 14.44, 7.16], [0.0, 17.55, 7.76], [0.01, 15.06, 9.13], [1.75, 12.83, 9.34], [1.74, 16.62, 10.7], [0.0, 13.45, 11.32], [0.01, 16.76, 14.15], [1.78, 13.56, 14.73], [1.82, 16.12, 16.08], [0.23, 18.27, 16.37], [0.04, 14.62, 17.52], [1.9, 17.47, 18.58], [5.25, 1.88, 7.16], [3.5, 4.99, 7.76], [3.5, 2.51, 9.13], [5.24, 0.27, 9.34], [5.24, 4.06, 10.7], [3.5, 0.9, 11.32], [3.5, 4.2, 14.56], [5.26, 1.0, 15.01], [5.26, 3.5, 16.48], [3.29, 5.81, 16.73], [3.44, 1.87, 17.94], [5.24, 5.16, 18.55], [5.25, 8.16, 7.16], [3.5, 11.27, 7.76], [3.5, 8.79, 9.13], [5.24, 6.55, 9.34], [5.24, 10.34, 10.7], [3.5, 7.17, 11.32], [3.46, 10.32, 14.41], [5.21, 7.22, 15.29], [5.13, 9.85, 16.47], [3.35, 12.08, 16.46], [3.4, 8.34, 18.16], [5.29, 11.79, 18.37], [5.25, 14.44, 7.16], [3.5, 17.55, 7.76], [3.5, 15.06, 9.13], [5.24, 12.83, 9.34], [5.24, 16.62, 10.7], [3.5, 13.45, 11.32], [3.49, 16.83, 14.09], [5.24, 13.44, 14.87], [5.17, 16.06, 16.04], [3.32, 18.36, 16.38], [3.48, 14.6, 17.65], [5.23, 17.61, 18.13], [2.67, 10.48, 33.23], [4.51, 12.36, 32.82], [1.19, 12.36, 31.93], [6.07, 10.48, 31.63], [3.43, 10.48, 30.66], [0.8, 10.48, 29.88], [5.73, 12.37, 29.52], [2.2, 12.36, 28.45], [4.3, 10.49, 28.12], [6.93, 10.48, 27.26], [2.57, 10.48, 26.39], [4.65, 12.36, 26.05], [1.15, 12.36, 24.93], [6.07, 10.47, 24.67], [3.42, 10.44, 23.81], [0.81, 10.4, 22.86], [5.72, 12.3, 22.62], [2.27, 12.29, 21.58], [4.32, 10.43, 21.28], [6.81, 10.19, 20.31], [2.67, 14.25, 33.23], [4.51, 16.13, 32.82], [1.19, 16.13, 31.93], [6.07, 14.25, 31.63], [3.43, 14.25, 30.66], [0.8, 14.25, 29.88], [5.73, 16.13, 29.52], [2.2, 16.13, 28.45], [4.3, 14.25, 28.12], [6.93, 14.25, 27.26], [2.57, 14.24, 26.39], [4.65, 16.13, 26.05], [1.14, 16.13, 24.91], [6.06, 14.24, 24.62], [3.41, 14.28, 23.77], [0.81, 14.25, 22.77], [5.73, 16.12, 22.51], [2.3, 16.17, 21.43], [4.32, 14.19, 21.21], [6.8, 13.83, 20.24], [2.67, 18.02, 33.23], [4.51, 1.06, 32.82], [1.19, 1.06, 31.93], [6.07, 18.02, 31.63], [3.43, 18.02, 30.66], [0.8, 18.02, 29.88], [5.73, 1.06, 29.52], [2.2, 1.06, 28.45], [4.3, 18.02, 28.12], [6.93, 18.01, 27.26], [2.57, 18.01, 26.39], [4.65, 1.06, 26.05], [1.15, 1.05, 24.96], [6.06, 18.01, 24.61], [3.41, 18.0, 23.79], [0.82, 18.06, 22.78], [5.7, 1.12, 22.62], [2.34, 1.15, 21.48], [4.31, 18.07, 21.27], [6.82, 18.53, 20.23], [2.67, 2.94, 33.23], [4.51, 4.83, 32.82], [1.19, 4.83, 31.93], [6.07, 2.94, 31.63], [3.43, 2.95, 30.66], [0.8, 2.94, 29.88], [5.73, 4.83, 29.52], [2.2, 4.83, 28.45], [4.3, 2.95, 28.12], [6.93, 2.94, 27.26], [2.57, 2.94, 26.39], [4.65, 4.82, 26.05], [1.16, 4.83, 24.98], [6.07, 2.95, 24.68], [3.43, 2.91, 23.82], [0.82, 2.94, 22.9], [5.74, 4.84, 22.68], [2.28, 4.84, 21.68], [4.33, 3.04, 21.28], [6.84, 3.08, 20.35], [2.67, 6.71, 33.23], [4.51, 8.6, 32.82], [1.19, 8.6, 31.93], [6.07, 6.71, 31.63], [3.43, 6.71, 30.66], [0.8, 6.71, 29.88], [5.73, 8.6, 29.52], [2.2, 8.6, 28.45], [4.3, 6.72, 28.12], [6.93, 6.71, 27.26], [2.57, 6.71, 26.39], [4.65, 8.59, 26.05], [1.15, 8.59, 24.99], [6.07, 6.71, 24.68], [3.43, 6.75, 23.83], [0.82, 6.74, 22.9], [5.72, 8.57, 22.65], [2.36, 8.54, 21.48], [4.35, 6.68, 21.3], [6.86, 6.72, 20.33]], "largest_force_eV_per_A": 0.067}, "notes_on_the_results": {"warnings": ["WTe₂ has few states at its Fermi level, which its faces, strain or doping can therefore move, and it's calculated without spin–orbit coupling."]}, "run_times": ["structure search with the learned potential PET-MAD and D3 (172 atoms): 215 s on 16 vCPUs (AMD EPYC).", "r²SCAN+rVV10 relaxation of a slab in our DFT code, 7 runs (72 to 172 atoms): 251 to 3,852 s each on 16 vCPUs (Intel Xeon).", "r²SCAN+rVV10 single point of a slab in our DFT code, 3 runs (172 atoms): 439 to 1,233 s each on 60 vCPUs (Intel Xeon).", "r²SCAN+rVV10 single point of a slab in our DFT code, 4 runs (72 to 100 atoms): 244 to 487 s each on 16 vCPUs (Intel Xeon)."]}